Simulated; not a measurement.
{"formula": "Na2Cu(NO3)4", "space_group": "P2_1/c", "property": "a calculation that gave no result", "of": {"calculation": "a search for hops corrected by DFT", "settings": {"ion": "Na", "by": "interstitial", "directions": 3}}, "method": {"name": "a search for hops corrected by DFT, for the crystal as relaxed in r²SCAN", "program": "UPET 0.3.1, and the DFT code"}, "notes": ["The remaining notes are on the crystal's structure and ground state.", "r²SCAN can choose the wrong magnetic order, or give one to a crystal that really has none."], "caution": "The crystal's structure or ground state is in some doubt; see the notes after the results.", "structure": {"cell": {"a": 6.989, "b": 7.705, "c": 8.946, "beta": 91.17}, "sites": [["Na", "4e", 0.2784, 0.0638, 0.3855], ["Cu", "2a", 0, 0, 0], ["N", "4e", 0.1428, 0.1019, 0.7276], ["N", "4e", 0.3043, 0.7118, 0.5608], ["O", "4e", 0.0466, 0.5251, 0.1886], ["O", "4e", 0.1494, 0.1453, 0.8675], ["O", "4e", 0.1678, 0.6992, 0.4626], ["O", "4e", 0.2348, 0.1916, 0.6411], ["O", "4e", 0.3252, 0.5971, 0.6554], ["O", "4e", 0.4083, 0.6588, 0.0535]], "relaxed_in": "r²SCAN", "starting_structure": "a calculated one from the Materials Project"}, "ground_state": {"method": "r²SCAN", "program": "dft", "energy_above_hull_meV_per_atom": 0, "magnetic_order": "ferromagnetic", "kind_of_order_is_decided_in_this_method": false}, "notes_on_the_results": {"notes": ["No barrier is given for interstitial Na in all three directions, since one candidate hop's saddle wasn't reached or wasn't sought, and the learned potential's rough energy halfway along it, 0.67 eV in this supercell, leaves open that this hop gives a lower path, once 0.58 eV is allowed for that energy's error. The search ran in the learned potential PET-OMat, in a supercell of 76 atoms that repeats every 10.4 Å, with the crystal's lattice held. The interstitial is made by adding Na⁺, against a uniform background charge. As the potential relaxes it in this supercell, without DFT, the interstitial can rest in several forms. Form A is at (0.51, 0.16, 0.18), with 6 O at 2.28 to 2.51 Å and 3 N at 2.74 to 3.12 Å. Form B, which is 1.05 eV higher, is at (0.08, 0.16, 0.11), with 6 O at 2.25 to 2.51 Å, 1 N at 2.47 Å and 1 Cu at 2.58 Å. In r²SCAN, form A is the lowest, and form B is 1.18 eV higher. Energies are counted from the interstitial's lowest form, and the potential's values, in the same supercell, are in brackets. Those values, all of the potential's other figures below and the lengths of the hops come from structures that the potential relaxed and DFT didn't. The interstitial's hops calculated in r²SCAN are one from form A to form A, of 4.08 Å, with its saddle at 0.52 eV (0.57); one from form A to form A, of 4.03 Å, at 0.74 eV (0.67); one from form A to form B, in which 2 atoms move together, by 3.25 and 2.63 Å, at 0.83 eV (0.84); one from form B to form B, of 3.44 Å, at 1.18 eV (1.05). The potential's own energies, on structures that it relaxed and DFT didn't, give 0.93 eV in this supercell. Taken as they stand, DFT's give a path in all three directions at 1.18 eV. That figure fails a check, so it may be far off, and doesn't count as a value. The potential's own figures are also in doubt, since the top of a hop that may decide the barrier changes from 1.30 to 1.00 eV between supercells of 76 and 304 atoms. In the supercell the potential has 0.57 eV for the saddle that limits its own easiest path, and on the same structures, with no atom moved, a second potential, MACE-MPA-0, has 0.54 eV.", "The remaining notes are on the crystal's structure and ground state.", "The magnetic order is undecided, since the lowest states are too close to rank with confidence.", "The gap depends on the order: in r²SCAN and on the same k-points, another state, with opposed spins and no net moment, has a gap that is 0.05 eV wider.", "Without a U, the gap in r²SCAN of a compound with moments on an open d shell can be several times too narrow."]}, "run_times": {"this_calculation": ["The learned potential PET-OMat, relaxations and nudged elastic bands for an interstitial's hops, then single points of the smaller cell in MACE-MPA-0 (77 atoms, at least 18 paths, minima and saddles relaxed again with 305 atoms): 4.5 h on 16 vCPUs (Intel Xeon).", "The learned potential PET-OMat, finite-difference Hessian to precondition DFT's steps, 6 runs (77 atoms): 55 to 60 s each on 4 vCPUs (AMD EPYC), summing to 5.8 min.", "r²SCAN single point, 20 runs (77 atoms, 1 k-point, spin-polarised, charged cell): 40 to 83 s each on 4 vCPUs (Intel Xeon), summing to 19 min.", "Together these used 73 vCPU-hours."]}}